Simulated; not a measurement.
{"formula": "C20H28AuS6", "space_group": "P-1", "property": "relaxed structure and formation energy", "method": {"name": "r²SCAN+rVV10", "program": "dft", "known_error": "On molecular and organic crystals with hydrogen in our tests, none with a Hubbard U, it put 14 formation energies 0.1 eV per atom below their measured enthalpies, and made volumes 5% too small, on average. Its competing phases and elements may have used any of our builds. Put on one zero, their energies agreed within 0.13 meV per atom in nine of ten, but about one magnetic run in fifty ended in another state."}, "notes": ["The values with spin–orbit coupling rest on a further run, with no atom moved. All the others leave it out.", "The hull is built from a list of measured and predicted phases of these elements, in the same method. Most of those were relaxed by a learned potential and then loosely by DFT, which in a few left the potential's cell as it was.", "In our tests the cohesive energies of 22 transition metals missed by 0.4 eV per atom on average, and a compound carries its elements' errors in proportion.", "The states at the Fermi level are averaged over about 0.1 eV.", "The formation energy leaves out zero-point energy, which matters with so much hydrogen.", "The cohesive energy is relative to free atoms, and not to free molecules.", "An organic compound can lie far above the hull and still keep, since its bonds change only over high barriers.", "The groups are judged by their atoms' distances, and leave out bonds to metals.", "A label such as C1 counts that element's sites, in the structure's order.", "Our list of phases has no other structure of this formula, so none was compared."], "values": {"formation_energy_eV_per_atom": -0.076, "energy_above_hull_meV_per_atom": 91, "cohesive_energy_eV_per_atom": 4.47, "band_gap_eV": 0.0, "states_at_fermi_level_per_eV_per_atom": 0.06, "unenhanced_sommerfeld_coefficient_mJ_per_K2_per_mol_of_atoms": 0.15, "density_g_per_cm3": 1.99, "volume_Å3_per_atom": 9.96, "magnetic_order": "none", "formation_energy_with_spin_orbit_eV_per_atom": -0.078, "band_gap_with_spin_orbit_eV": 0.0, "states_at_fermi_level_with_spin_orbit_per_eV_per_atom": 0.06, "covalent_groups_of_non_metals_per_formula_unit": {"C10H14S3": 2}, "dimensions_of_bonding": 0, "is_polar": false, "nearest_neighbours_Å": {"C–H": 1.09, "C–C": 1.38, "C–S": 1.71, "Au–S": 2.31}, "neighbours": {"Au": "4 S (2 at 2.31 and 2 at 2.32 Å) [AuS₄ square]", "C1 and C6": "1 H at 1.09 Å and 3 C at 1.50 to 1.54 Å", "C2, C4, C5 and C9": "3 H at 1.09 Å and 1 C at 1.53 to 1.54 Å", "C3 and C8": "2 C at 1.38 to 1.50 Å (113 to 128° apart) and 1 S at 1.74 Å", "C7": "3 C (1 at 1.38, 1 at 1.43 and 1 at 1.51 Å)", "C10": "1 C at 1.40 Å and 2 S at 1.71 and 1.72 Å", "H1, H2, H3, H4, H5, H6, H7, H8, H9, H10, H11, H12, H13 and H14": "1 C at 1.09 Å", "S1 and S3": "1 C at 1.71 to 1.74 Å and 1 Au at 2.31 to 2.32 Å (C–S–Au 100 to 102°)", "S2": "2 C at 1.72 and 1.74 Å (92° apart)"}, "lowest_mixture_of_other_formulas": [{"formula": "CH4", "space_group": "I-43m", "share_of_atoms": 0.636, "formation_energy_eV_per_atom": -0.258, "structure_is_from": "the Materials Project"}, {"formula": "C", "share_of_atoms": 0.236}, {"formula": "S", "share_of_atoms": 0.091}, {"formula": "AuS", "space_group": "C2/m", "share_of_atoms": 0.036, "formation_energy_eV_per_atom": -0.089, "structure_is_from": "our own calculations"}], "energy_above_that_mixture_meV_per_atom": 91}, "structure": {"cell": {"a": 5.742, "b": 8.09, "c": 12.168, "alpha": 96.59, "beta": 98.63, "gamma": 98.14}, "sites": [["Au", "1a", 0, 0, 0], ["C", "2i", 0.0246, 0.4983, 0.283], ["C", "2i", 0.0704, 0.3539, 0.6574], ["C", "2i", 0.1809, 0.6251, 0.7848], ["C", "2i", 0.2084, 0.5639, 0.2133], ["C", "2i", 0.2803, 0.9566, 0.6184], ["C", "2i", 0.3121, 0.7735, 0.6266], ["C", "2i", 0.3413, 0.7389, 0.7467], ["C", "2i", 0.4674, 0.182, 0.1657], ["C", "2i", 0.4861, 0.2752, 0.433], ["C", "2i", 0.4934, 0.2321, 0.0617], ["H", "2i", 0.0773, 0.7403, 0.3892], ["H", "2i", 0.1128, 0.4322, 0.3468], ["H", "2i", 0.1325, 0.6421, 0.1542], ["H", "2i", 0.1274, 0.9866, 0.6557], ["H", "2i", 0.1733, 0.2929, 0.7192], ["H", "2i", 0.1862, 0.3956, 0.599], ["H", "2i", 0.1472, 0.6937, 0.5824], ["H", "2i", 0.2513, 0.978, 0.5307], ["H", "2i", 0.2723, 0.4613, 0.1663], ["H", "2i", 0.3161, 0.1941, 0.398], ["H", "2i", 0.3619, 0.6431, 0.2677], ["H", "2i", 0.4382, 0.0441, 0.6624], ["H", "2i", 0.4638, 0.4052, 0.4251], ["H", "2i", 0.4744, 0.7366, 0.4778], ["S", "2i", 0.2111, 0.0518, 0.1821], ["S", "2i", 0.2558, 0.6185, 0.9277], ["S", "2i", 0.3029, 0.1633, 0.9374]], "relaxed_in": "r²SCAN+rVV10", "before_relaxation": {"source": "a measured one from the Crystallography Open Database", "space_group": "P-1", "cell": {"a": 5.747, "b": 8.287, "c": 12.362, "alpha": 97.59, "beta": 98.04, "gamma": 98.68}, "sites": [["Au", "1a", 0, 0, 0], ["C", "2i", 0.0203, 0.4999, 0.2809], ["C", "2i", 0.0713, 0.3565, 0.6593], ["C", "2i", 0.1871, 0.6256, 0.7859], ["C", "2i", 0.2064, 0.561, 0.2124], ["C", "2i", 0.2816, 0.9552, 0.6265], ["C", "2i", 0.3147, 0.776, 0.6323], ["C", "2i", 0.3437, 0.7385, 0.7496], ["C", "2i", 0.4645, 0.1816, 0.1629], ["C", "2i", 0.4842, 0.2685, 0.4275], ["C", "2i", 0.4879, 0.2352, 0.0621], ["H", "2i", 0.0641, 0.726, 0.3807], ["H", "2i", 0.121, 0.458, 0.327], ["H", "2i", 0.138, 0.6279, 0.1606], ["H", "2i", 0.1493, 0.9796, 0.6645], ["H", "2i", 0.1668, 0.3062, 0.7132], ["H", "2i", 0.1704, 0.3968, 0.6067], ["H", "2i", 0.174, 0.712, 0.6], ["H", "2i", 0.2459, 0.9701, 0.549], ["H", "2i", 0.2552, 0.4661, 0.1709], ["H", "2i", 0.3343, 0.1961, 0.3924], ["H", "2i", 0.3456, 0.6284, 0.2615], ["H", "2i", 0.4283, 0.0304, 0.6624], ["H", "2i", 0.469, 0.3838, 0.4233], ["H", "2i", 0.4803, 0.7458, 0.4949], ["S", "2i", 0.2169, 0.043, 0.1763], ["S", "2i", 0.2641, 0.615, 0.9262], ["S", "2i", 0.2936, 0.1694, 0.9403]]}}, "measured": ["Measured at 150 K: a = 5.747 Å, b = 8.287 Å, c = 12.362 Å, α = 97.59°, β = 98.04° and γ = 98.68° (Andrade et al., Inorganic Chemistry Frontiers, 2017; COD 4349586). The relaxed volume is 3.8% smaller. In the measured cell, the relaxed fractional coordinates put every atom but H within 0.11 Å of its measured place, and every H within 0.35 Å. A measured place of H is often rough, above all where it was found with X-rays, which hardly see H and put it too near the atom that it is bonded to."], "notes_on_the_results": {"notes": ["DFT reaches this structure both by itself and after a learned potential has taken the relaxation's first steps. No distortion of lower symmetry was looked for, except any that an order of spins or orbitals brings, so the crystal may be unstable against one.", "The strongest bonds, judged by their lengths, form separate AuC₂₀H₂₈S₆ groups, and the shortest contact between those is H–H at 2.15 Å. Between atoms other than H it is C–S at 3.44 Å.", "The formation energy is relative to fcc Au, graphite, H₂ molecules and orthorhombic S₈.", "No lower state came from starting with parallel spins.", "Its Fermi level lies about 1.4 eV above a gap of about 0.9 eV, with 7 electrons between them for every 55 atoms, and about 0.2 eV below a gap of about 0.6 eV, with 1 hole between them for every 55 atoms."]}, "run_times": {"relaxation_and_ground_state": ["The learned potential PET-MAD, first guess at the structure, which DFT may not use (55 atoms): 34 s on 4 vCPUs (Intel Xeon).", "r²SCAN+rVV10 single point, 6 runs (55 atoms): from 14 s (20 k-points, spin-polarised) to 1.7 min (168 k-points, spin-polarised) on 16 vCPUs (Intel Xeon), summing to 3.8 min.", "r²SCAN+rVV10 relaxation, 7 runs (55 atoms): from 22 s (30 k-points, 5 steps) to 4.7 min (72 k-points, spin-polarised, 14 steps) on 16 vCPUs (Intel Xeon), summing to 15 min.", "r²SCAN+rVV10 single point with band energies (55 atoms, 100 k-points, bands at 240 k-points): 62 s on 16 vCPUs (Intel Xeon).", "r²SCAN+rVV10 single point with density of states (55 atoms, 40 k-points, 320-point k-mesh for the density of states): 94 s on 16 vCPUs (Intel Xeon).", "r²SCAN+rVV10+SOC single point with density of states (55 atoms, 40 k-points, 320-point k-mesh for the density of states): 3.5 min on 16 vCPUs (Intel Xeon).", "Together these used 6.7 vCPU-hours."]}}